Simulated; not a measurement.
{"formula": "LaNiP", "space_group": "P6_3/mmc", "property": "relaxed structure and formation energy", "method": {"name": "r²SCAN", "program": "dft", "known_error": "On compounds other than oxides and halides in our tests, it missed measured formation enthalpies by 0.06 eV per atom and volumes by 1.6% on average. Its competing phases and elements may have used any of our builds. Put on one zero, their energies agreed within 0.13 meV per atom in nine of ten, but about one magnetic run in fifty ended in another state."}, "notes": ["A learned potential took the relaxation's first steps, and DFT finished it. No distortion of lower symmetry was looked for, except any that an order of spins or orbitals brings, so the crystal may be unstable against one.", "The hull is built from a list of measured and predicted phases of these elements, in the same method. Most of those were relaxed by a learned potential and then loosely by DFT, which in a few left the potential's cell as it was.", "In our tests the cohesive energies of 22 transition metals missed by 0.4 eV per atom on average, and a compound carries its elements' errors in proportion.", "The states at the Fermi level are averaged over about 0.1 eV.", "A crystal with this formula and space group has been made, but this one began from another, predicted structure, and needn't have the same arrangement of atoms.", "The formation energy is relative to double hcp La, ferromagnetic fcc Ni and black P (measured enthalpies usually start from red P or else from white P, which lies higher)."], "structure": {"cell": {"a": 4.008, "c": 8.256}, "sites": [["La", "2a", 0, 0, 0], ["Ni", "2c", "1/3", "2/3", 0.25], ["P", "2d", "1/3", "2/3", 0.75]], "relaxed_in": "r²SCAN", "before_relaxation": {"source": "a calculated one from the Open Quantum Materials Database", "space_group": "P6_3/mmc", "cell": {"a": 4.021, "c": 8.169}, "sites": [["La", "2a", 0, 0, 0], ["Ni", "2c", "1/3", "2/3", 0.25], ["P", "2d", "1/3", "2/3", 0.75]]}}, "values": {"formation_energy_eV_per_atom": -1.277, "energy_above_hull_meV_per_atom": 0, "cohesive_energy_eV_per_atom": 5.27, "band_gap_eV": 0.0, "states_at_fermi_level_per_eV_per_atom": 0.39, "unenhanced_sommerfeld_coefficient_mJ_per_K2_per_mol_of_atoms": 0.92, "density_g_per_cm3": 6.61, "volume_Å3_per_atom": 19.14, "magnetic_order": "none", "dimensions_of_bonding": 3, "is_polar": false, "nearest_neighbours_Å": {"Ni–P": 2.31, "La–Ni": 3.1}, "neighbours": {"La": "6 Ni at 3.10 Å, 6 P at 3.10 Å and 8 La (6 at 4.01 and 2 at 4.13 Å) [LaP₆ octahedron, angles 81 to 99°]", "Ni": "3 P at 2.31 Å and 6 La at 3.10 Å [NiP₃ trigonal plane]", "P": "3 Ni at 2.31 Å and 6 La at 3.10 Å [PNi₃La₆ tricapped trigonal prism]"}, "lowest_mixture_of_other_formulas": [{"formula": "La2NiP2", "space_group": "P6_3/mmc", "share_of_atoms": 0.833, "formation_energy_eV_per_atom": -1.465, "structure_is_from": "Alexandria"}, {"formula": "Ni", "share_of_atoms": 0.167}], "energy_above_that_mixture_meV_per_atom": -56}, "notes_on_the_results": {"notes": ["Through its 6 P, La shares faces with 2 La, edges with 6 La and 6 Ni, and corners with 12 La (La–P–La 136°) and 6 Ni. Through its 3 P, Ni shares edges with 6 La, and corners with 6 La and 6 Ni (Ni–P–Ni 120°).", "Another structure of this formula, one from the Materials Project in space group P6_3/mmc too but with its atoms arranged differently, lies 11 meV per atom above the crystal.", "The relaxed crystal is itself among the listed phases.", "No lower state came from starting with parallel or opposed spins."]}, "run_times": {"relaxation_and_ground_state": ["The learned potential PET-OMat, first guess at the structure, which DFT may not use (6 atoms): 9 s on 4 vCPUs (AMD EPYC).", "r²SCAN single point, 10 runs: from 6 s (6 atoms, 405 k-points, light settings) to 22 s (12 atoms, 243 k-points, spin-polarised, light settings) on 4 vCPUs, summing to 1.7 min.", "r²SCAN single point, 2 runs (12 atoms, 250 k-points, spin-polarised, light settings): 9 to 10 s each on 16 vCPUs (AMD EPYC).", "r²SCAN relaxation, 2 runs (6 atoms, 5 steps): 8 s (405 k-points) and 17 s (864 k-points) on 4 vCPUs (AMD EPYC).", "r²SCAN single point with band energies (6 atoms, 500 k-points, bands at 158 k-points): 14 s on 4 vCPUs (AMD EPYC).", "Together these used 15 vCPU-minutes."]}}